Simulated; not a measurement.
{"step": "Ti(CH3)2Cp2* + H* → Ti(CH3)Cp2* + CH4*", "abbreviations": {"Cp": "cyclopentadienyl, C5H5"}, "face": "C54-TiSi₂(131)", "about": "Part of a network of reactions for the thermal atomic layer deposition of TiSi2 on itself. The slab was cut from the crystal at rev-vdW-DF2's lattice (a = 4.805, b = 8.267, c = 8.541 Å), and is 7.5 Å thick, with its lowest 50% of atoms held and Si and Ti outermost. In rev-vdW-DF2 its surface energy is 10% above that of the lowest face that was tried, (111), at chemical potentials midway between those of the film's equilibria with its two neighbouring solids. In rev-vdW-DF2's tests of this slab with Cl, CO and an adatom, a finer k-mesh than the energies' moved an energy of adsorption by up to 0.01 eV (0.8%), a wider cell (where the site was the same) by 0.008 eV (0.5%), and more held layers by 0.01 eV (0.7%), where the percentages are of those energies' mean size. By rev-vdW-DF2's static energies this ending would take up more Si even at the film's Si-poor limit, so a lone fragment here binds to a face that would probably be partly covered. The film is taken to be this form of the crystal, though it may grow in another, or be amorphous.", "method": "Plane-wave PAW DFT in our DFT code. rev-vdW-DF2 made the structures and vibrations, from starts that learned potentials proposed, and r²SCAN+rVV10, optB88-vdW and RPBE are single points on those structures. optB88-vdW is close kin to rev-vdW-DF2, so their agreement shows little, and RPBE has no dispersion, so it binds large fragments too weakly. A star marks what is adsorbed. Each fragment is alone in its cell on a clean face, where a film that grows is crowded and rough. Energies are electronic, with no zero-point energy unless they say so. The slab is Ti40Si80, with its lowest 60 atoms held, in a cell of 1.84 nm² by 27.5 Å, with a dipole correction. Its k-mesh is 2×2 shifted for structures and 3×3 for energies, which are extrapolated from a Gaussian smearing of 0.2 eV. Each energy had a search for lower electronic states. rev-vdW-DF2's also tested for a magnet, and the other methods have spin only where it found one. Wavenumbers are with the slab held still, so by the reduced mass the stretch of a bond to one of its atoms is too low, by up to about half where that atom is much the lighter. Reactants and products are each at their lowest found, and apart, from runs that aren't among those timed here. For a metal complex that any cycle doses, a whole silane, H2, O2, O3 and N2O, that is only among the forms in which it lands from the gas. Atoms count as bonded within 1.22 times the sum of their covalent radii plus 0.1 Å, and hollows of different stacking aren't told apart.", "search": "The learned potential PET-MAD began 36 scans and 80 guesses with the bonds half made, and refined the lowest. Another learned potential climbed from 32 copies of the lowest tops. DFT tried 1 of the lowest paths, and a lower one may exist. Moves between sites and conformers are taken to be faster than the step. One calculator jumped between all these structures, which is the likely cause of any warning on its trajectory's energy.", "known_errors": ["Against 15 barriers of small molecules on Ru, Rh, Ir and NiAl, derived from measurements (three are those of functionals that match molecular beams, one of them RPBE), the mean absolute error was 0.41 eV (46% of the mean size) in rev-vdW-DF2, 0.50 (55%) in r²SCAN+rVV10, 0.35 (39%) in optB88-vdW and 0.16 (18%) in RPBE. On average rev-vdW-DF2 put the 7 from the gas 0.56 eV (77%) too low, the 5 splittings on the surface 0.29 eV (31%) too low and the 3 recombinations 0.28 eV (22%) too high. In rev-vdW-DF2, 29 differences between them of over 0.2 eV (0.87 on average) were 58% off, and 86% had the right sign. So rev-vdW-DF2 missed our pass mark (0.2 eV and 25%, with differences under 50% off and 85% right in sign). RPBE met it. Trends between faces are barely tested. No measured case had a halogen, a precursor or a large ligand, or was on Mo or a silicide.", "In all 26 whole reactions that were checked against tabulated enthalpies (of metal halides, carbonyls and RuO₄), all four methods put the way from the gaseous precursor to the film too far uphill, by a mean 1.6 to 1.9 eV a molecule (47% to 57% of the mean size). Their spread doesn't show this error, and how it's shared among the steps is unknown.", "A random 162 steps were searched again on PET-MAD alone, about three times as hard and from another seed. In rev-vdW-DF2 its top was over 0.1 eV lower (about 14% of a typical barrier) in 24, and that much higher in 11. Only 10 of the lower ones were converged saddles that lead to the products, and those were at most 0.5 eV lower.", "As a test of the program alone, VASP made r²SCAN+rVV10 single points on the same structures for 1099 steps of smaller fragments without spin. Its barriers differed from our DFT code's by a mean 0.004 eV (0.6% of their mean size), and by at most 0.03."], "outcome": "On the lowest proposed path DFT couldn't converge this step's saddle, so the barrier is only an estimate, which may be too high or too low. The top is no stationary point: DFT relaxed it with its reacting coordinates held where PET-MAD's path was highest, and with springs on any other bond within the adsorbate that was about to part. ", "reaction_energy_eV": {"rev-vdW-DF2": -1.56, "r²SCAN+rVV10": -1.52, "optB88-vdW": -1.46, "RPBE": -1.0, "range": "0.56 eV, 40% of their mean size (0.10 eV without RPBE)", "signs": "agree"}, "in_rev-vdW-DF2": {"apart": {"Ti(CH3)2Cp2*": "C to 1 Ti (×2)", "H*": "H to 2 Ti", "Ti(CH3)Cp2*": "Ti to 3 Si and 1 Ti; C to 1 Ti (×6); H to 1 Ti", "CH4*": "C to 1 Ti"}, "at_the_top": {"bonds_to_the_slab_Å": {"C2–Ti(s)": [2.3], "C6–Ti(s)": [2.15], "H30–Si(s)": [1.86], "H30–Ti(s)": [1.92]}, "own_bonds_Å": {"Ti1–C2": 2.19, "Ti1–C10": 2.37, "Ti1–C12": 2.35, "C10–C12": 1.42, "Ti1–C14": 2.35, "C12–C14": 1.42, "Ti1–C16": 2.37, "C14–C16": 1.42, "Ti1–C18": 2.38, "C10–C18": 1.42, "C16–C18": 1.42, "Ti1–C20": 2.35, "Ti1–C22": 2.39, "C20–C22": 1.42, "Ti1–C24": 2.39, "C22–C24": 1.42, "Ti1–C26": 2.35, "C24–C26": 1.42, "Ti1–C28": 2.33, "C20–C28": 1.42, "C26–C28": 1.42}, "bader_charge_e": -0.61, "bader_charges_e": {"Ti1": 1.53, "C2": -0.57, "C6": -0.39, "C10": -0.15, "C12": -0.14, "C14": -0.16, "C16": -0.14, "C18": -0.14, "C20": -0.16, "C22": -0.13, "C24": -0.12, "C26": -0.16, "C28": -0.14}, "work_function_eV": {"clean": 4.37, "with_it": 3.6}, "d_band_centre_of_the_bonded_atoms_when_clean_eV": 0.95, "moment_of_the_cell_μB": 1.02, "largest_move_of_a_slab_atom_Å": 0.16, "wavenumbers_cm-1": "868i 32 42 43 50 63 66 75 91 122 161 165 188 190 193 253 261 273 303 314 337 350 356 424 505 593 597 599 600 624 697 701 752 771 784 789 797 814 818 829 829 831 833 835 879 887 904 908 1002 1004 1010 1012 1050 1054 1056 1059 1061 1122 1123 1193 1249 1251 1300 1341 1352 1356 1357 1360 1367 1376 1420 1422 1429 1431 2715 2808 2909 2932 3001 3048 3095 3108 3116 3128 3130 3135 3138 3142 3150 3155"}}, "notes": ["Ti(CH3)2Cp2* is taken as it lands from the gas, with no full bond from its Ti to the slab. A form with one may be much lower, and may be the one in which it lands on another face.", "Whatever has over nine atoms other than H is in a wider cell than the rest. Each energy is taken against its own cell's clean slab."], "doubts": ["Some of these results are doubtful; see the notes after them."], "notes_on_the_results": {"doubts": ["Ti(CH3)Cp2* has a ring that lies on the slab, and holds its Ti by only one carbon, so it's well on the way to splitting."]}, "run_times": ["a search for a fragment's poses with the learned potential PET-MAD (149 atoms): 2,437 s on 16 vCPUs (Intel Xeon).", "a search for a step's saddles with the learned potential PET-MAD (150 atoms): 6,082 s on 16 vCPUs (AMD EPYC).", "rev-vdW-DF2 search for a saddle and its ends in our DFT code, with the learned potential PET-MAD choosing the steps (150 atoms): 12,859 s on 16 vCPUs (AMD EPYC).", "rev-vdW-DF2 relaxation of a slab in our DFT code (120 atoms): 102 s on 16 vCPUs (AMD EPYC).", "rev-vdW-DF2 single point on a slab in our DFT code, with a search for lower electronic states, 2 runs (120 atoms): 76 to 550 s each on 16 vCPUs (AMD EPYC, Intel Xeon).", "r²SCAN+rVV10 single point on a slab in our DFT code, with a search for lower electronic states (120 atoms): 217 s on 16 vCPUs (AMD EPYC).", "optB88-vdW single point on a slab in our DFT code, with a search for lower electronic states (120 atoms): 125 s on 16 vCPUs (AMD EPYC).", "RPBE single point on a slab in our DFT code, with a search for lower electronic states (120 atoms): 221 s on 16 vCPUs (Intel Xeon).", "searches for saddles and their ends with a learned potential, and not DFT (150 atoms): 31 s on one shared H100.", "rev-vdW-DF2 single point on a slab in our DFT code, with a search for lower electronic states (150 atoms): 204 s on 32 vCPUs (AMD EPYC).", "r²SCAN+rVV10 single point on a slab in our DFT code, with a search for lower electronic states (150 atoms): 414 s on 32 vCPUs (Intel Xeon).", "optB88-vdW single point on a slab in our DFT code, with a search for lower electronic states (150 atoms): 232 s on 32 vCPUs (Intel Xeon).", "RPBE single point on a slab in our DFT code, with a search for lower electronic states (150 atoms): 150 s on 32 vCPUs (AMD EPYC).", "rev-vdW-DF2 force constants of an adsorbate by finite differences in our DFT code, 5 runs (150 atoms): 1,789 to 2,759 s each on 16 vCPUs (AMD EPYC, Intel Xeon)."]}